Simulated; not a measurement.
{"material": "amorphous Nb₂Si₂O₉ on InGaSb₂", "family": "amorphous insulators on silicon, germanium and other cubic channels", "design": {"channel": "InGaSb2", "host": "Si", "guest": "Nb", "share": 0.5, "nitrogen": 0}, "what": "one cell of amorphous Nb₂Si₂O₉", "formula": "Nb16O72Si16", "method": "Quenched from the melt with the learned potential PET-MAD, which also gave the vibrations, and relaxed with its cell in r²SCAN (our DFT code). The gap with vibrations is from one snapshot, so its difference from the gap at rest is noisy. A gap is at Γ. It passes over one filled level for every 20 anions, and up to as many empty ones that are spread over fewer than ten atoms. The number of empty levels that are passed over is 2 in r²SCAN, 2 in HSE06, and in dielectric-dependent PBE0 4 at rest and 4 in the snapshot. So those four gaps may not all end on the same level. With 2 empty levels passed over in each, and the same filled ones, the gaps would be 3.93, 5.01, 6.66 and 6.36 eV. Our DFT code is version 0.2.0, and VASP is version 6.6.1, in our patched build r10. PET-MAD gives forces in two ways, as the gradient of its energy and by a quicker direct prediction, which needn't agree with it. This cell was quenched with the gradient, and the glasses in the method's own check against measurements with the direct forces. The optical permittivity is from r²SCAN in VASP.", "check_against_measurements": {"summary": "This method failed its check, against internal photoemission from one group on 12 channels and photoemission from seven groups on silicon. Between channels, a change in the insulator's conduction edge over the channel's valence edge was 0.68 eV off (root mean square), where 0.5 was allowed and predicting no change gives 0.70. A change of insulator was 0.69 eV off for electrons, against 0.64, and 0.87 for holes, against 0.92. Without silica, both were about twice as far off as predicting no change. Against internal photoemission, the conduction edges of insulators other than silica lay 0.5 eV too low on silicon, on average, and 0.5 eV too high on germanium. Barriers for holes were 0.7 eV too high on average, and Al₂O₃'s and HfO₂'s on silicon 0.9 to 2.3 eV too high. Nine of the alloy channels weren't compared, SiGe among them. The channel's gap, which the barrier for electrons subtracts, is unchecked, as are the density, the permittivity and the bonds.", "properties": {}}, "caveats": ["By our own rule, a cell is partly crystallised if its cations' strongest Bragg peak is over half a perfect crystal's. Glassy ones have 0.15 to 0.4 of it, and some lie between.", "The hybrid's gaps of these glasses can miss those of real films by about 2 eV either way. Silica's is 9.9 eV against a measured 8.9 (Afanas'ev and Stesmans, 2000)."], "quench_ps": 13.8, "partly_crystallised": false, "density_g_cm3": 3.02, "optical_permittivity_zz": 2.913, "gap_ev": {"r2scan": 3.928, "hse06": 5.011, "dielectric_dependent_pbe0": 6.803, "dielectric_dependent_pbe0_with_vibrations": 6.637}, "cations": {"Nb": {"anions_around": 5.062, "median_bond_angstrom": 1.922}, "Si": {"anions_around": 4.0, "median_bond_angstrom": 1.618}}, "largest_force_left_ev_angstrom": 0.058, "structure_from_learned_potential": {"lattice_angstrom": [[12.089, 0.0, 0.0], [0.0, 12.089, 0.0], [0.0, 0.0, 12.089]], "sites_fractional": [["O", 0.2821, 0.1126, 0.3006], ["O", 0.7975, 0.1266, 0.5402], ["Si", 0.205, 0.6014, 0.1615], ["O", 0.7578, 0.9119, 0.2815], ["Nb", 0.6213, 0.8515, 0.3322], ["O", 0.1374, 0.7193, 0.1459], ["O", 0.7178, 0.4627, 0.9557], ["O", 0.6647, 0.8811, 0.8793], ["O", 0.4956, 0.5999, 0.343], ["O", 0.5914, 0.7081, 0.7707], ["O", 0.4522, 0.8441, 0.8727], ["O", 0.086, 0.3325, 0.0072], ["Si", 0.624, 0.2153, 0.9209], ["O", 0.749, 0.3029, 0.1858], ["O", 0.5072, 0.9421, 0.2696], ["Si", 0.3958, 0.8108, 0.9888], ["Nb", 0.1097, 0.8077, 0.5029], ["O", 0.7665, 0.1328, 0.3269], ["Si", 0.5044, 0.6547, 0.4654], ["O", 0.6171, 0.2166, 0.4559], ["Si", 0.9739, 0.357, 0.353], ["O", 0.3689, 0.9498, 0.5654], ["Nb", 0.9415, 0.9884, 0.0867], ["Nb", 0.8664, 0.796, 0.3148], ["O", 0.6001, 0.2892, 0.0309], ["Si", 0.6858, 0.966, 0.9789], ["O", 0.9317, 0.4342, 0.8742], ["O", 0.7755, 0.7476, 0.6203], ["O", 0.9661, 0.8122, 0.4312], ["O", 0.0473, 0.6487, 0.9128], ["O", 0.272, 0.3484, 0.2414], ["O", 0.1947, 0.5459, 0.0403], ["O", 0.0363, 0.8799, 0.9942], ["Nb", 0.1521, 0.1989, 0.9849], ["O", 0.6623, 0.0905, 0.9428], ["O", 0.5359, 0.7865, 0.4518], ["Si", 0.2065, 0.4278, 0.3253], ["Nb", 0.3538, 0.2089, 0.2176], ["O", 0.5599, 0.9067, 0.6901], ["O", 0.3592, 0.378, 0.7543], ["O", 0.1678, 0.1751, 0.8306], ["Nb", 0.5035, 0.0043, 0.5797], ["Nb", 0.6876, 0.6456, 0.6625], ["O", 0.745, 0.7361, 0.3799], ["Nb", 0.7891, 0.4092, 0.8217], ["O", 0.2416, 0.1135, 0.6327], ["O", 0.5153, 0.1355, 0.6555], ["Nb", 0.1195, 0.7555, 0.9951], ["O", 0.846, 0.317, 0.6902], ["O", 0.1644, 0.4592, 0.8327], ["O", 0.1498, 0.5301, 0.258], ["O", 0.1676, 0.3203, 0.6673], ["Si", 0.4843, 0.2379, 0.4467], ["Si", 0.2357, 0.4219, 0.7241], ["O", 0.6085, 0.3828, 0.7196], ["O", 0.862, 0.116, 0.135], ["O", 0.5905, 0.7461, 0.2205], ["O", 0.6051, 0.946, 0.0829], ["O", 0.4527, 0.3194, 0.5469], ["Si", 0.899, 0.5442, 0.1937], ["O", 0.3867, 0.6414, 0.5271], ["O", 0.7714, 0.5208, 0.1629], ["O", 0.2789, 0.2052, 0.0657], ["Si", 0.4896, 0.9817, 0.1418], ["Nb", 0.2501, 0.0681, 0.4745], ["O", 0.1032, 0.3625, 0.3777], ["O", 0.9194, 0.3294, 0.4741], ["O", 0.9584, 0.908, 0.2096], ["O", 0.5143, 0.2233, 0.8466], ["O", 0.0642, 0.0897, 0.0448], ["Si", 0.5658, 0.8356, 0.8028], ["O", 0.0933, 0.8351, 0.6403], ["Nb", 0.905, 0.2287, 0.5893], ["Nb", 0.49, 0.2986, 0.7063], ["O", 0.9758, 0.5159, 0.0875], ["Nb", 0.4869, 0.6309, 0.1869], ["O", 0.9269, 0.4716, 0.3037], ["Nb", 0.6736, 0.4134, 0.0965], ["O", 0.4611, 0.1117, 0.1451], ["O", 0.3929, 0.9136, 0.0764], ["O", 0.2667, 0.7841, 0.9557], ["Si", 0.2713, 0.5751, 0.5188], ["O", 0.9415, 0.2551, 0.2739], ["O", 0.4581, 0.7072, 0.0463], ["Si", 0.1543, 0.1899, 0.696], ["O", 0.3304, 0.6252, 0.1997], ["O", 0.7764, 0.5355, 0.7314], ["O", 0.2409, 0.5234, 0.638], ["O", 0.1287, 0.1412, 0.454], ["O", 0.8142, 0.942, 0.0107], ["O", 0.1767, 0.665, 0.4855], ["O", 0.6321, 0.9995, 0.4587], ["Nb", 0.0652, 0.4882, 0.9537], ["O", 0.9098, 0.6757, 0.2242], ["O", 0.5456, 0.4957, 0.1378], ["Si", 0.826, 0.2029, 0.2294], ["O", 0.4175, 0.1211, 0.4644], ["O", 0.7349, 0.2674, 0.865], ["O", 0.0246, 0.1623, 0.6632], ["O", 0.4595, 0.2723, 0.3192], ["O", 0.1931, 0.923, 0.4391], ["O", 0.5985, 0.5972, 0.5409], ["Si", 0.7026, 0.1159, 0.4421], ["O", 0.2791, 0.479, 0.4254]]}, "structure_after_r2scan": {"lattice_angstrom": [[11.738, 0.154, 0.135], [0.154, 12.072, -0.235], [0.135, -0.235, 11.991]], "sites_fractional": [["O", 0.265, 0.1613, 0.3302], ["O", 0.8308, 0.1038, 0.5129], ["Si", 0.1911, 0.6213, 0.1764], ["O", 0.7523, 0.9026, 0.2583], ["Nb", 0.6195, 0.846, 0.325], ["O", 0.1255, 0.7416, 0.1606], ["O", 0.7241, 0.4409, 0.9556], ["O", 0.6622, 0.8665, 0.8731], ["O", 0.4941, 0.5936, 0.3398], ["O", 0.5863, 0.6993, 0.7543], ["O", 0.4438, 0.839, 0.8696], ["O", 0.0842, 0.3291, 0.0142], ["Si", 0.6166, 0.2044, 0.9214], ["O", 0.7516, 0.3071, 0.1832], ["O", 0.4903, 0.9286, 0.272], ["Si", 0.3889, 0.804, 0.9873], ["Nb", 0.1219, 0.8374, 0.4949], ["O", 0.7597, 0.1248, 0.3075], ["Si", 0.514, 0.6496, 0.463], ["O", 0.6341, 0.2119, 0.4675], ["Si", 0.9713, 0.3537, 0.352], ["O", 0.3555, 0.9632, 0.5537], ["Nb", 0.9446, 0.9863, 0.076], ["Nb", 0.8743, 0.8033, 0.3075], ["O", 0.5919, 0.2743, 0.0374], ["Si", 0.6786, 0.9551, 0.9751], ["O", 0.935, 0.415, 0.8638], ["O", 0.7978, 0.7304, 0.6306], ["O", 0.9818, 0.8265, 0.4203], ["O", 0.0207, 0.6385, 0.9193], ["O", 0.2931, 0.3792, 0.2449], ["O", 0.1706, 0.568, 0.0532], ["O", 0.034, 0.8679, 0.9874], ["Nb", 0.1617, 0.1998, 0.9909], ["O", 0.6435, 0.075, 0.934], ["O", 0.5347, 0.7829, 0.4501], ["Si", 0.2057, 0.4459, 0.3311], ["Nb", 0.3569, 0.2276, 0.2299], ["O", 0.5481, 0.9011, 0.6851], ["O", 0.3666, 0.3943, 0.7565], ["O", 0.2037, 0.1899, 0.8368], ["Nb", 0.5051, 0.0, 0.5737], ["Nb", 0.7009, 0.6313, 0.6569], ["O", 0.757, 0.7592, 0.3943], ["Nb", 0.793, 0.3731, 0.7908], ["O", 0.255, 0.1451, 0.6226], ["O", 0.5175, 0.1286, 0.6527], ["Nb", 0.1125, 0.7368, 0.0001], ["O", 0.8592, 0.2886, 0.6763], ["O", 0.1703, 0.4676, 0.852], ["O", 0.1408, 0.5504, 0.2753], ["O", 0.1679, 0.337, 0.6766], ["Si", 0.4988, 0.2353, 0.449], ["Si", 0.2364, 0.4384, 0.7358], ["O", 0.6192, 0.3702, 0.7208], ["O", 0.864, 0.1226, 0.1139], ["O", 0.5978, 0.7328, 0.2196], ["O", 0.5947, 0.9381, 0.0815], ["O", 0.454, 0.3155, 0.5509], ["Si", 0.8755, 0.5373, 0.2027], ["O", 0.402, 0.6338, 0.5415], ["O", 0.7424, 0.5259, 0.1788], ["O", 0.2832, 0.2161, 0.0821], ["Si", 0.4757, 0.973, 0.1465], ["Nb", 0.2564, 0.0804, 0.4747], ["O", 0.1069, 0.362, 0.3606], ["O", 0.9311, 0.3242, 0.4782], ["O", 0.9603, 0.9207, 0.2065], ["O", 0.5043, 0.2221, 0.8468], ["O", 0.0745, 0.0825, 0.0331], ["Si", 0.56, 0.8268, 0.7952], ["O", 0.0959, 0.8988, 0.6236], ["Nb", 0.953, 0.1952, 0.56], ["Nb", 0.4903, 0.2974, 0.7099], ["O", 0.9495, 0.499, 0.0914], ["Nb", 0.482, 0.6257, 0.1832], ["O", 0.9119, 0.4662, 0.3098], ["Nb", 0.6686, 0.4079, 0.0891], ["O", 0.4475, 0.1038, 0.1651], ["O", 0.3766, 0.9109, 0.0758], ["O", 0.2614, 0.7652, 0.9529], ["Si", 0.274, 0.5895, 0.537], ["O", 0.9419, 0.247, 0.2738], ["O", 0.4602, 0.7064, 0.0453], ["Si", 0.1643, 0.2079, 0.7092], ["O", 0.3225, 0.6422, 0.2062], ["O", 0.7805, 0.5148, 0.7256], ["O", 0.2367, 0.5433, 0.6565], ["O", 0.0875, 0.1389, 0.4841], ["O", 0.8103, 0.9367, 0.0079], ["O", 0.1915, 0.6942, 0.5071], ["O", 0.6396, 0.9962, 0.4549], ["Nb", 0.0412, 0.482, 0.9555], ["O", 0.9028, 0.6692, 0.2264], ["O", 0.5238, 0.489, 0.1196], ["Si", 0.8254, 0.202, 0.2192], ["O", 0.4303, 0.1171, 0.4551], ["O", 0.731, 0.2464, 0.8591], ["O", 0.0364, 0.1656, 0.6943], ["O", 0.4774, 0.2771, 0.3241], ["O", 0.2003, 0.9479, 0.4122], ["O", 0.6217, 0.5929, 0.523], ["Si", 0.7184, 0.1074, 0.4341], ["O", 0.2658, 0.4905, 0.4429]]}, "run_times": ["r²SCAN and HSE06 on the channel's crystal in our DFT code (8 atoms): 296 s on 16 vCPUs (Intel Xeon).", "melt and quench of the insulator on the channel with PET-MAD, 10 runs (269 atoms): 855 to 1,498 s each on 16 vCPUs (AMD EPYC, Intel Xeon).", "r²SCAN relaxation of the stack in our DFT code, 10 runs (269 atoms): 431 to 799 s each on 16 vCPUs (AMD EPYC, Intel Xeon).", "melt, quench and vibrations of the glass with PET-MAD, on its energy's gradient, 6 runs (104 atoms): 1,958 to 2,135 s each on 4 vCPUs (Intel Xeon).", "r²SCAN relaxation of the glass in our DFT code, 6 runs (104 atoms): 126 to 1,464 s each on 16 vCPUs (AMD EPYC, Intel Xeon).", "levels of the glass in our DFT code, once with HSE06 and twice with dielectric-dependent PBE0, 6 runs (104 atoms): 241 to 674 s each on 16 vCPUs (AMD EPYC, Intel Xeon)."]}